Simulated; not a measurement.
{"formula": "K3Y3ZrSe8", "space_group": "R-3m", "property": "relaxed structure and formation energy", "method": {"name": "r²SCAN+rVV10", "program": "dft"}, "notes": ["A learned potential took the relaxation's first steps, and DFT finished it. No distortion of lower symmetry was looked for, except any that an order of spins or orbitals brings, so the crystal may be unstable against one.", "The hull is built from a list of measured and predicted phases of these elements, in the same method. Most of those were relaxed by a learned potential and then loosely by DFT, which in a few left the potential's cell as it was.", "In our tests the cohesive energies of 22 transition metals missed by 0.4 eV per atom on average, and a compound carries its elements' errors in proportion.", "A label such as Se1 counts that element's sites, in the structure's order.", "The formation energy is relative to bcc K, hcp Y (ferromagnetic in r²SCAN+rVV10, unlike the real metal; the moments lower that metal by about 40 meV per Y atom), ω-Zr (lower in r²SCAN+rVV10 than its usual form) and trigonal Se.", "Our list of phases has no other structure of this formula, so none was compared.", "The gap in r²SCAN+rVV10 is typically 20 to 30% too narrow, by our tests."], "structure": {"cell": {"a": 8.178, "c": 23.027}, "sites": [["K", "9d", 0.5, 0, 0.5], ["Y", "9e", 0.5, 0, 0], ["Zr", "3a", 0, 0, 0], ["Se", "6c", 0, 0, 0.264], ["Se", "18h", 0.1595, 0.8405, 0.0668]], "relaxed_in": "r²SCAN+rVV10", "before_relaxation": {"source": "a calculated one from the Alexandria database", "space_group": "R-3m", "cell": {"a": 8.245, "c": 23.504}, "sites": [["K", "9d", 0.5, 0, 0.5], ["Y", "9e", 0.5, 0, 0], ["Zr", "3a", 0, 0, 0], ["Se", "6c", 0, 0, 0.2649], ["Se", "18h", 0.1593, 0.8407, 0.0659]]}}, "values": {"formation_energy_eV_per_atom": -1.951, "energy_above_hull_meV_per_atom": 10, "cohesive_energy_eV_per_atom": 4.84, "band_gap_eV": 1.75, "gap_is_direct": true, "least_direct_gap_eV": 1.75, "density_g_per_cm3": 4.13, "volume_Å3_per_atom": 29.64, "magnetic_order": "none", "dimensions_of_bonding": 3, "is_polar": false, "nearest_neighbours_Å": {"Zr–Se": 2.73, "Y–Se": 2.85, "K–Se": 3.26}, "neighbours": {"K": "6 Se at 3.26 Å [KSe₆ octahedron, angles 74 to 106°]", "Y": "6 Se (2 at 2.85 and 4 at 2.86 Å) [YSe₆ octahedron, angles 84 to 96°]", "Zr": "6 Se at 2.73 Å [ZrSe₆ octahedron]", "Se1": "3 Y at 2.85 Å and 3 K at 3.26 Å", "Se2": "1 Zr at 2.73 Å, 2 Y at 2.86 Å and 2 K at 3.26 Å"}, "lowest_mixture_of_other_formulas": [{"formula": "KYSe2", "space_group": "R-3m", "share_of_atoms": 0.8, "formation_energy_eV_per_atom": -2.06, "structure_is_by_analogy": true}, {"formula": "ZrSe2", "space_group": "P-3m1", "share_of_atoms": 0.2, "formation_energy_eV_per_atom": -1.57, "structure_is_from": "the Materials Project"}], "energy_above_that_mixture_meV_per_atom": 10}, "notes_on_the_results": {"notes": ["Through its 6 Se, Y shares edges with 4 Y and 2 Zr. Through its 6 Se, Zr shares edges with 6 Y. That count leaves out K.", "No moments survive from a start with parallel spins.", "The band gap is direct, at Γ."], "on_the_method": {"known_error": "On compounds with a large volume per atom in our tests, it missed measured formation enthalpies by 0.06 eV per atom and volumes by 1.7% on average. Its competing phases and elements may have used any of our builds. Put on one zero, their energies agreed within 0.13 meV per atom in nine of ten, but about one magnetic run in fifty ended in another state."}}, "run_times": {"relaxation_and_ground_state": ["The learned potential PET-MAD, first guess at the structure, which DFT may not use (15 atoms): 8 s on 4 vCPUs (Intel Xeon).", "r²SCAN+rVV10 single point, 2 runs (15 atoms): 13 s (108 k-points) and 19 s (25 k-points, spin-polarised) on 4 vCPUs (Intel Xeon).", "r²SCAN+rVV10 relaxation (15 atoms, 25 k-points, 5 steps): 8 s on 16 vCPUs (Intel Xeon).", "r²SCAN+rVV10 single point with band energies (15 atoms, 25 k-points, bands at 35 k-points): 5 s on 16 vCPUs (AMD EPYC).", "r²SCAN+rVV10 single point with band energies (15 atoms, 25 k-points, bands at 3 k-points): 10 s on 4 vCPUs (Intel Xeon).", "Together these used 6.8 vCPU-minutes."]}}